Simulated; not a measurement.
{"formula": "Ti2IrCu", "space_group": "Cmcm", "property": "Bader charges", "method": {"name": "r²SCAN, with Bader's analysis of the density", "program": "our DFT code", "known_error": "In our tests on over 100 crystals, our DFT code's and VASP's mean charges of an element differed by 0.01 e in the median, and by about 0.3 e at most, in perchlorates, where our DFT code's match a calculation with all the electrons."}, "notes": ["A Bader charge is not an oxidation state: in a salt it's usually smaller, and in an alloy it also counts how the atoms share the space.", "Our own script averages the atoms' charges, and gives any maximum of the density on a bond between two like atoms of a non-metal or metalloid to those atoms.", "Electrons between the atoms, as in an electride, count as an atom's unless the density has a maximum there.", "The values leave out spin–orbit coupling."], "values": {"mean_charges_e": {"Ti": 1.45, "Ir": -2.1, "Cu": -0.79}, "mean_basin_volumes_Å3": {"Ti": 9.7, "Ir": 23.7, "Cu": 15.3}}, "structure": {"cell": {"a": 6.309, "b": 8.628, "c": 4.285}, "sites": [["Ti", "8g", 0.2481, 0.1269, 0.25], ["Ir", "4c", 0, 0.3707, 0.25], ["Cu", "4c", 0, 0.8847, 0.25]], "relaxed_in": "r²SCAN", "starting_structure": "a calculated one from the Alexandria database"}, "ground_state": {"method": "r²SCAN", "program": "our DFT code", "energy_above_hull_meV_per_atom": 10, "magnetic_order": "none"}, "run_times": {"this_property": ["Our DFT code, r²SCAN single point with Bader charges (8 atoms, 720 k-points): 30 s on 4 vCPUs (AMD EPYC)."]}}